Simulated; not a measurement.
{"series": "Knocking In off bare bixbyite In₂O₃(111), from atom 103", "what_changes": "the kick's angle from the normal, at one azimuth", "about": "These values are gathered from the members' own records, and the series may have further members that aren't given here. A pair of members is compared in the methods that have both. The methods disagree on it if two put it in opposite orders, each by more than any stated margin, and it's otherwise too close to tell if one is within that margin. Signs are counted likewise. A percentage is null where the mean size is within the margin. Agreement between methods doesn't show that they're right.", "quantities": [{"quantity": "the least kick that takes it off, in eV", "methods_and_checks": ["Molecular dynamics in r²SCAN in VASP, on few k-points, with each threshold found to within 3%. Where surfaces are compared, each has one site, chosen for its few bonds to the host, and beside a foreign atom if any is. It needn't be the easiest site. A group's atoms all get the same velocity, and the threshold for a recoil of just one of them could be quite different. A sample was searched again in other functionals. Three thresholds in r²SCAN were checked against electron-beam damage. A threshold's largest part is the energy to free an atom, which was checked by 24 elements' cohesive energies, without zero-point or spin–orbit terms. In r²SCAN those are a mean of 0.36 eV (6%) off, and the differences between elements 0.51 eV (25%), of which 94% have the right sign. The three thresholds meet the marks that were set beforehand, and those differences miss theirs, of 20%. Neither check has a surface of this sort, so it's unchecked."], "members": [{"member": "0°", "note": "Its own record lists doubts.", "r²SCAN": 15.3}, {"member": "25°", "note": "After a weaker kick it comes back while moving fast sideways, and might then bounce off. Its own record lists doubts.", "r²SCAN": 16.9}, {"member": "50°", "note": "It probably has to squeeze past another atom. After a weaker kick it comes back while moving fast sideways, and might then bounce off. Its own record lists doubts.", "r²SCAN": 22.2}]}, {"quantity": "the frozen removal energy, in eV", "methods_and_checks": ["In VASP, on few k-points. The energy to take the kicked atoms far away with every atom frozen, theirs and the slab's, as single points on the r²SCAN structure. The slab and the free atoms are each neutral, and each the lowest that a few starting spins led to. The other methods start from r²SCAN's electronic states, and only rVV10 has long-range dispersion. Nothing relaxes, so it's more than a desorption energy. It can't be measured."], "members": [{"member": "0°", "note": "Its own record lists doubts.", "r²SCAN": 11.93, "r²SCAN+rVV10": 12.22, "PBEsol": 11.97, "RPBE": 10.14, "HSE06": 11.83}, {"member": "25°", "note": "Its own record lists doubts.", "r²SCAN": 11.93, "r²SCAN+rVV10": 12.22, "PBEsol": 11.97, "RPBE": 10.14, "HSE06": 11.83}, {"member": "50°", "note": "Its own record lists doubts.", "r²SCAN": 11.93, "r²SCAN+rVV10": 12.22, "PBEsol": 11.97, "RPBE": 10.14, "HSE06": 11.83}], "agreement": {"margin": 0.1, "all methods": {"on_each_member's_sign": {"agree": 3, "disagree": 0}, "on_each_pair's_order": {"agree": 0, "disagree": 0, "too_close_to_tell": 3}}, "r²SCAN+rVV10 against r²SCAN": {"on_each_member's_sign": {"agree": 3, "disagree": 0}, "on_each_pair's_order": {"agree": 0, "disagree": 0, "too_close_to_tell": 3}, "mean_difference": 0.29, "mean_absolute_difference_as_percent_of_the_mean_size": 2.4, "mean_absolute_difference_in_changes_between_members_as_percent_of_their_mean_size": null}, "PBEsol against r²SCAN": {"on_each_member's_sign": {"agree": 3, "disagree": 0}, "on_each_pair's_order": {"agree": 0, "disagree": 0, "too_close_to_tell": 3}, "mean_difference": 0.04, "mean_absolute_difference_as_percent_of_the_mean_size": 0.3, "mean_absolute_difference_in_changes_between_members_as_percent_of_their_mean_size": null}, "RPBE against r²SCAN": {"on_each_member's_sign": {"agree": 3, "disagree": 0}, "on_each_pair's_order": {"agree": 0, "disagree": 0, "too_close_to_tell": 3}, "mean_difference": -1.79, "mean_absolute_difference_as_percent_of_the_mean_size": 15.0, "mean_absolute_difference_in_changes_between_members_as_percent_of_their_mean_size": null}, "HSE06 against r²SCAN": {"on_each_member's_sign": {"agree": 3, "disagree": 0}, "on_each_pair's_order": {"agree": 0, "disagree": 0, "too_close_to_tell": 3}, "mean_difference": -0.1, "mean_absolute_difference_as_percent_of_the_mean_size": 0.8, "mean_absolute_difference_in_changes_between_members_as_percent_of_their_mean_size": null}}}]}